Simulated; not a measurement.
{"formula": "C5H4NO3PSn", "space_group": "P2_1/c", "property": "Bader charges", "method": {"name": "r²SCAN+rVV10, with Bader's analysis of the density", "program": "our DFT code", "known_error": "In our tests on over 100 crystals, our DFT code's and VASP's mean charges of an element differed by 0.01 e in the median, and by about 0.3 e at most, in perchlorates, where our DFT code's match a calculation with all the electrons."}, "notes": ["Sites are numbered by element in the order of the structure's list, and are given only where an element's atoms differ by 0.05 e or more.", "A Bader charge is not an oxidation state: in a salt it's usually smaller, and in an alloy it also counts how the atoms share the space.", "Our own script averages the atoms' charges, and gives any maximum of the density on a bond between two like atoms of a non-metal or metalloid to those atoms.", "The values leave out spin–orbit coupling.", "The remaining notes are on the crystal's structure and ground state.", "The gap in r²SCAN+rVV10 is typically 20 to 30% too narrow, by our tests."], "structure": {"cell": {"a": 4.932, "b": 10.772, "c": 13.93, "beta": 93.43}, "sites": [["N", "4e", 0.0938, 0.1105, 0.2534], ["H", "4e", 0.0234, 0.7155, 0.7936], ["H", "4e", 0.2453, 0.5593, 0.7961], ["H", "4e", 0.3797, 0.6149, 0.4405], ["H", "4e", 0.4194, 0.069, 0.8319], ["Sn", "4e", 0.2261, 0.6524, 0.1129], ["C", "4e", 0.1144, 0.208, 0.1954], ["C", "4e", 0.2608, 0.0144, 0.2437], ["C", "4e", 0.3014, 0.2154, 0.1248], ["C", "4e", 0.4491, 0.011, 0.1733], ["C", "4e", 0.4699, 0.113, 0.1133], ["P", "4e", 0.3257, 0.1462, 0.5525], ["O", "4e", 0.1621, 0.1695, 0.4573], ["O", "4e", 0.2096, 0.0432, 0.6133], ["O", "4e", 0.3741, 0.6309, 0.9649]], "relaxed_in": "r²SCAN+rVV10", "starting_structure": "a measured one from the Crystallography Open Database"}, "values": {"mean_charges_e": {"N": -1.35, "H": 0.08, "Sn": 1.48, "C": 0.08, "P": 3.71, "O": -1.52}, "charges_of_unlike_sites_e": {"C1": 0.55, "C2": 0.53, "C3": -0.62, "C4": -0.03, "C5": -0.03}, "mean_basin_volumes_Å3": {"N": 13.8, "H": 6.6, "Sn": 26.1, "C": 11.1, "P": 3.3, "O": 16.3}}, "ground_state": {"method": "r²SCAN+rVV10", "program": "our DFT code", "energy_above_hull_meV_per_atom": 174, "magnetic_order": "none"}, "notes_on_the_results": {"notes": ["The basins leave out 6% of the cell, where the density is under 0.001 electrons per bohr³."]}, "run_times": {"this_property": ["Our DFT code, r²SCAN+rVV10 single point with Bader charges (60 atoms, 48 k-points): 35 s on 16 vCPUs (AMD EPYC)."]}}